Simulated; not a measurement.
{"formula": "Ca2BiO2(AsO4)", "space_group": "Cmc2_1", "property": "point defect", "of": {"defect": "Sn on Bi's site"}, "method": {"name": "r²SCAN supercell at one k-point, searched from several starting structures in PBEsol, corrected for its size, and set against HSE06's band edges", "program": "VASP 6.6.1, with our DFT code for the band edges and the permittivity, and pydefect 0.10.1 for the correction", "known_error": "Twenty donors' levels were 0.15 eV from measured ones on average, but the seven deeper than 0.1 eV were 0.4 off and the worst 1.4; formation energies were 0.5 eV off for Schottky and Frenkel pairs, nearly all in halides, and a like calculation of neutral oxygen vacancies was 0.8 eV off."}, "notes": ["Charges from +1 to −1 were calculated, in a supercell of 80 atoms whose images lie 10.5 Å apart. There, at one mean-value k-point, away from Γ, VASP relaxed ten defect structures with PBEsol, and then, with r²SCAN, the best at each charge that the defect held. A relaxation stops, often at its first step in the second functional, once it is predicted to gain under 4 meV more in the first or 8 meV in the second, and that gain is counted. One that runs out of steps may have up to 50 meV left. The size correction (after Kumagai and Oba) uses a static permittivity of 9.8 to 14.9 by axis.", "Only the nearest neighbours are listed, so longer bonds may be left out. In such a compound of Bi, HSE06's gap may be too wide as well as too narrow, and the levels' depths err with it. The edges' error also passes into the formation energies of charged states, and of those with a shallow or localised carrier.", "The remaining notes are on the crystal's structure and ground state.", "With spin–orbit coupling a gap in r²SCAN is usually too narrow, so it needn't be nearer the real one than the gap without."], "values": {"host_band_gap_eV": 4.53, "stable_charges": [1, 0, -1], "transition_levels": [{"charges": "+1/0", "above_valence_band_eV": 2.03, "below_conduction_band_eV": 2.5}, {"charges": "0/-1", "above_valence_band_eV": 2.39, "below_conduction_band_eV": 2.14}], "formation_energy_with_fermi_level_at_valence_band_top_eV": {"+1": -0.49, "0": 1.54, "-1": 3.93}, "formation_energy_with_fermi_level_in_mid_gap_eV": 1.54, "growth_for_these_energies": {"favours_the_defect": "most", "chemical_potentials_from_elements_at_0_K_eV": {"Sn": -1.08, "Bi": 0.0}, "in_equilibrium_with": ["elemental Bi", "solid Ca₃(AsO₄)₂ from the Materials Project", "solid SnO₂ from the Materials Project", "solid CaSnO₃ from the Materials Project"]}, "unpaired_electrons": {"+1": 0, "0": 1, "-1": 0}, "capture_of_a_carrier": {"charge_before": -1, "captures": "hole", "zero_phonon_line_eV": 2.39, "relaxation_energy_eV": 1.06, "mean_phonon_energy_meV": 51, "huang_rhys_factor": 20.7, "classical_barrier_to_nonradiative_capture_eV": 0.42, "emission_peak_if_radiative_eV": 1.33, "emission_width_at_300_K_eV": 0.63}}, "structure": {"cell": {"a": 8.872, "b": 11.927, "c": 5.553}, "sites": [["Ca", "8b", 0.1973, 0.1061, 0], ["Bi", "4a", 0, 0.4099, 0.0096], ["As", "4a", 0, 0.1821, 0.4561], ["O", "4a", 0, 0.0522, 0.3276], ["O", "4a", 0, 0.1823, 0.7599], ["O", "8b", 0.1523, 0.4977, 0.7498], ["O", "8b", 0.1566, 0.2447, 0.344]], "relaxed_in": "r²SCAN", "starting_structure": "a measured one from the Crystallography Open Database"}, "ground_state": {"method": "r²SCAN", "program": "our DFT code", "energy_above_hull_meV_per_atom": 0, "magnetic_order": "none"}, "notes_on_the_results": {"notes": ["Aligned by the mean electrostatic potential, HSE06's valence-band top lies 0.47 eV below r²SCAN's, and its conduction-band bottom 0.28 eV above r²SCAN's, whose gap is 3.78 eV with the supercell's settings. These values leave out spin–orbit coupling, which narrows the ground state's gap by 0.35 eV. Unless it is said below, a deep level stays put while those edges move, so its depth changes by that edge's shift.", "At a charge of −1, it has 4 O at 2.22 to 2.25 Å, where Bi had 4 O at 2.20 to 2.24 Å. At a charge of 0, with one unpaired electron and 48% of the atoms' spin on one Sn, it has 4 O at 2.09 to 2.12 Å, where Bi had 4 O at 2.20 to 2.24 Å. At a charge of +1, it has 5 O at 2.02 to 2.16 Å, where Bi had 4 O at 2.20 to 2.24 Å, and lies 0.4 Å off the site, and one O atom has moved 0.9 Å towards the defect's site.", "At a charge of −1 the defect can capture a hole from the valence-band top, which frees 2.39 eV. The atoms then move, by 2.6 amu^½ Å in mass-weighted distance, and give 1.06 eV to phonons, so the emission peaks at 1.33 eV. Of that relaxation, 0.35 eV is the correction for the cell's size, mostly for the ions' polarisation beyond it. The motion and its forces are only those within the cell. By the forces that set off that motion, the phonons' mean energy is 51 meV, and so the Huang–Rhys factor is 21. That makes the band 0.55 eV wide at half its height in the cold, and 0.63 eV at 300 K. The two states' parabolas cross 0.42 eV up, which is the classical barrier to capture without light. Any error in HSE06's gap passes into these energies. Stiff modes rule the phonons' mean energy, so the Huang–Rhys factor is a lower bound. The hole is taken from its band's edge, though by this method it first traps itself in this crystal, by 0.53 eV, which would lower the zero-phonon line by as much. In our tests in GaN, this method's emission peaks were 0.15 to 0.9 eV too low.", "O₂ is taken as no richer than at 1000 K and 1 bar, and all else is at 0 K. With the Fermi level less than 0.49 eV above the valence-band top, or less than 0.60 eV below the conduction-band bottom, its energy is below zero, so it would form until it had pushed the Fermi level back.", "The remaining notes are on the crystal's structure and ground state.", "Without spin–orbit coupling, a wide gap in r²SCAN of an oxide of Bi is typically within about 10% of the measured edge of absorption."]}, "run_times": {"this_property": ["Our DFT code, r²SCAN single point (20 atoms, 36 k-points): 14 s on 4 vCPUs (AMD EPYC).", "Our DFT code, HSE06 single point with band energies (20 atoms, 36 k-points, bands at 2 k-points): 82 s on 16 vCPUs (AMD EPYC).", "Our DFT code, r²SCAN single point with band energies (20 atoms, 64 k-points, bands at 4 k-points): 23 s on 4 vCPUs (AMD EPYC).", "Our DFT code, r²SCAN DFPT Γ-point phonons, permittivity and Born charges with their ground state (20 atoms, 36 k-points, further k-points of its own for the field's response): 98 s on 4 vCPUs (AMD EPYC 9R45).", "pydefect, finite-size charge corrections, 10 runs: 2 to 4 s each on 4 vCPUs, summing to 26 s.", "Its runs, timed or not, include those on the perfect crystal, and any on an element, but not those behind its hull of competing phases."]}}